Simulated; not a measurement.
{"formula": "RbAg2Ca2F7", "space_group": "C2/m", "property": "Bader charges", "method": {"name": "r²SCAN, with Bader's analysis of the density", "program": "our DFT code", "known_error": "In our tests on over 100 crystals, our DFT code's and VASP's mean charges of an element differed by 0.01 e in the median, and by about 0.3 e at most, in perchlorates, where our DFT code's match a calculation with all the electrons."}, "notes": ["Sites are numbered by element in the order of the structure's list, and are given only where an element's atoms differ by 0.05 e or more.", "A Bader charge is not an oxidation state: in a salt it's usually smaller, and in an alloy it also counts how the atoms share the space.", "Our own script averages the atoms' charges, and gives any maximum of the density on a bond between two like atoms of a non-metal or metalloid to those atoms.", "The remaining notes are on the crystal's structure and ground state.", "r²SCAN puts Cu's and Ag's filled d levels too high, so such a compound's gap is typically 1 to 2 eV too narrow, and can close."], "caution": "The crystal's structure or ground state is in some doubt; see the notes after the results.", "structure": {"cell": {"a": 19.518, "b": 4.589, "c": 4.447, "beta": 95.43}, "sites": [["Rb", "2a", 0, 0, 0], ["Ag", "4i", 0.227, 0, 0.836], ["Ca", "4i", 0.3869, 0, 0.454], ["F", "2d", 0, 0.5, 0.5], ["F", "4i", 0.1115, 0, 0.5714], ["F", "4i", 0.2711, 0, 0.3484], ["F", "4i", 0.3873, 0, 0.9515]], "relaxed_in": "r²SCAN", "starting_structure": "a calculated one from the Alexandria database"}, "values": {"mean_charges_e": {"Rb": 0.91, "Ag": 0.74, "Ca": 1.67, "F": -0.82}, "charges_of_unlike_sites_e": {"F1": -0.85, "F2": -0.83, "F3": -0.76, "F4": -0.84}, "mean_basin_volumes_Å3": {"Rb": 26.6, "Ag": 19.1, "Ca": 11.5, "F": 15.8}}, "ground_state": {"method": "r²SCAN", "program": "our DFT code", "energy_above_hull_meV_per_atom": 72, "magnetic_order": "none"}, "notes_on_the_results": {"notes": ["The remaining notes are on the crystal's structure and ground state.", "The crystal's relaxation moved far from the starting structure."]}, "run_times": {"this_property": ["Our DFT code, r²SCAN single point with Bader charges (12 atoms, 192 k-points): 24 s on 4 vCPUs (Intel Xeon)."]}}